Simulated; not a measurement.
{"material": "amorphous SiO₂/largely crystalline HfO₂ with an oxide layer of 75% La and 25% P", "family": "dipole layers between amorphous silica and largely crystalline hafnia", "design": {"dopant": "La", "codopant": "P", "share": 25}, "added_cations_1e14_per_cm2": {"La": 5.44, "P": 1.81}, "method": "Learned potentials made this structure. NEP89 quenched the two films, and PET-MAD relaxed them, and then, with every mass set to 25 u, melted the middle of the stack at 5000 K, held it at 3200 K for 4.5 ps, cooled it to 1400 K in 9 ps and then to 100 K, and relaxed it. r²SCAN at 500 eV (PAW, Γ point, dipole correction) then relaxed it for up to 12 steps, towards 0.12 eV/Å. Atoms tagged 0 stayed where the potentials put them, and those tagged 2 moved as one body. The undoped stacks' and crystalline oxides' values were calculated beforehand in the DFT code, with the same PAW files. A threshold shift is the vacuum step of a blank, which is the same stack with a layer of HfO₂, less this stack's. In trials with P alone, no chain of bonds joined the silica to the hafnia in 3 of 16 cells. The shift of such a cell is that of two separate faces with the oxide between them, and not of a bonded gate stack.", "check_against_measurements": "This method missed its check: for six elements, differences between mean shifts were 0.32 V off, where 0.25 was allowed and predicting no change gives 0.44. That supports a large change's direction, and not its size. The other quantities are unchecked. No measured shift was compared for P.", "limits": "There is no silicon channel, gate metal or fixed charge, and the layer was put at the interface by hand. The potentials have no explicit long-range electrostatics. PET-MAD's energies favour large dipoles more than r²SCAN's do, so it probably exaggerates differences between layers. The slab's free faces can set its gap. The melt's height is fixed by an assumed volume for each oxide, which the added thickness mostly repeats.", "note": "This is one small glass. Its step scatters from glass to glass by 0.6 to 1.2 V, depending on the layer, so only the mean of many is a prediction. A state's shares are as the DFT code divides it among the atoms, and another division would give other shares.", "zero_of_the_shifts": "The blank only adds HfO₂ to HfO₂, which should shift nothing, yet its vacuum step lies 0.26 ± 0.05 V from that of the stack with no layer, for an unknown cause. So the zero of these shifts is unsure by about that much, and those from the blank were mostly more negative than the measured ones.", "threshold_shift_of_all_cells_V": {"mean": -0.515, "standard_error": 0.074, "cells": 128, "mean_from_the_stack_with_no_layer": -0.25}, "r2SCAN": {"vacuum_step_hafnia_less_silica_eV": -1.199, "slab_gap_eV": 4.165, "highest_filled_state_shares": {"O": 0.95, "Si": 0.04, "Hf": 0.0, "La": 0.01, "P": 0.0}, "lowest_empty_state_shares": {"O": 0.38, "Si": 0.0, "Hf": 0.59, "La": 0.03, "P": 0.0}, "threshold_shift_V": -0.578, "largest_force_left_eV_per_angstrom": 0.042, "dopants": {"La": {"effective_coordination_number": 5.39, "oxygen_bond_angstrom": 2.43, "share_of_its_oxygens_on_Si": 0.46, "share_of_its_oxygens_on_Hf": 0.61}, "P": {"effective_coordination_number": 3.99, "oxygen_bond_angstrom": 1.538, "share_of_its_oxygens_on_Si": 0.12, "share_of_its_oxygens_on_Hf": 0.75}}, "Si_O_Si_bridges": 39, "oxygens_on_one_Si": 18, "O_O_bonds": 0}, "structure_from_the_learned_potentials": {"cell_angstrom": [10.5, 10.5, 30.0], "elements": "O O Si O Si Si Si O O O O Si O O O O O O O Si O Si O Si O Si Si O O Si O Si O O O O O Si O O Si O Si Si O O Si O O O O Si Si O O O Si O Si O O O O O O O O Si O Si Si O O O O O Hf O O Hf Hf Hf O O Hf O O O O O Hf O O Hf Hf Hf Hf O O O O O Hf O Hf O O O Hf O O O O O O O Hf Hf Hf Hf Hf O Hf Hf O O O O O O Hf O O Hf O O O Hf O O Hf O O O La La O La O P La O P O O O O O O O O La O O La O", "tags": "1010111001001001011010101001001001000011101110100000010011100111011000101121211111112112222112121211112112212112222211111121211111112111122111111111111111111111111111", "positions_angstrom": [[3.469, 1.195, 9.936], [4.858, 1.587, 7.616], [5.082, 6.879, 9.53], [4.294, 5.002, 6.695], [4.52, 4.019, 12.928], [3.13, 1.941, 11.365], [0.85, 7.161, 15.934], [9.667, 4.363, 6.099], [8.791, 8.791, 8.243], [4.213, 3.12, 11.575], [9.619, 6.216, 7.762], [8.195, 3.984, 6.72], [4.152, 6.16, 10.61], [8.882, 0.385, 5.148], [7.023, 5.058, 6.364], [10.092, 3.683, 10.203], [2.601, 3.229, 5.883], [3.18, 0.861, 12.557], [4.249, 9.212, 11.046], [2.325, 1.642, 5.984], [4.438, 5.108, 16.082], [7.65, 1.052, 5.994], [2.128, 7.359, 11.849], [9.894, 7.629, 8.499], [3.34, 2.927, 18.205], [5.708, 5.776, 6.952], [1.197, 8.036, 6.223], [7.75, 4.732, 10.826], [0.794, 8.129, 7.82], [0.125, 5.529, 6.669], [8.305, 6.013, 13.077], [8.999, 10.402, 8.248], [2.305, 1.253, 7.587], [3.392, 5.202, 12.924], [0.942, 1.291, 5.241], [7.701, 0.554, 7.546], [5.988, 5.991, 8.539], [3.509, 1.893, 8.494], [6.735, 10.359, 10.684], [7.85, 2.22, 10.522], [2.845, 5.944, 11.587], [0.524, 9.231, 5.371], [5.839, 9.078, 11.21], [7.556, 3.876, 16.91], [0.395, 4.164, 12.759], [8.339, 3.732, 8.317], [0.811, 3.85, 11.257], [3.242, 3.494, 8.503], [4.696, 9.592, 7.06], [5.389, 7.23, 6.29], [7.774, 2.646, 5.941], [4.857, 0.524, 6.359], [4.173, 8.086, 6.968], [5.952, 4.734, 12.778], [3.883, 7.493, 8.461], [3.593, 0.827, 5.375], [8.499, 3.598, 9.941], [6.189, 7.853, 10.165], [7.542, 4.708, 12.46], [1.544, 5.079, 7.329], [6.196, 0.616, 5.46], [4.376, 3.005, 14.165], [6.496, 8.652, 12.669], [10.322, 7.72, 10.06], [0.556, 6.672, 5.602], [9.282, 0.298, 9.764], [1.833, 5.0, 10.734], [10.387, 0.167, 5.728], [2.803, 8.039, 6.107], [2.924, 4.26, 7.098], [8.138, 0.666, 10.883], [10.269, 0.291, 7.338], [5.035, 2.735, 21.435], [8.428, 1.17, 22.045], [6.042, 4.58, 23.028], [6.022, 9.835, 16.623], [1.767, 6.326, 24.005], [5.029, 6.478, 21.467], [6.101, 0.685, 14.145], [1.334, 6.717, 19.26], [5.163, 2.774, 19.176], [6.722, 9.899, 18.47], [8.208, 3.434, 13.21], [8.418, 8.0, 22.067], [9.452, 1.078, 23.783], [7.399, 2.894, 20.293], [8.498, 0.668, 18.241], [6.04, 1.08, 23.036], [8.238, 2.828, 24.13], [3.097, 8.078, 23.967], [6.93, 6.332, 22.41], [8.354, 8.501, 18.235], [10.026, 6.115, 20.027], [1.767, 9.824, 24.009], [3.977, 8.093, 22.181], [6.931, 2.829, 22.411], [1.595, 2.541, 19.481], [8.236, 6.322, 24.125], [1.56, 4.645, 18.866], [2.768, 1.031, 15.918], [4.203, 9.51, 14.68], [7.382, 6.316, 20.333], [9.454, 4.578, 23.77], [6.951, 5.043, 15.829], [2.738, 4.63, 17.109], [3.093, 1.076, 23.956], [0.016, 2.82, 23.067], [5.347, 8.482, 18.946], [6.93, 9.83, 22.413], [8.409, 4.566, 22.039], [3.15, 6.52, 18.05], [8.236, 9.824, 24.136], [0.015, 6.326, 23.069], [0.014, 9.824, 23.078], [6.04, 8.08, 23.037], [0.727, 4.573, 24.843], [3.99, 4.586, 22.099], [4.007, 1.074, 22.109], [6.23, 9.166, 14.688], [8.708, 4.605, 19.94], [4.116, 0.998, 14.274], [8.43, 4.667, 18.001], [9.452, 8.078, 23.779], [8.802, 7.867, 20.04], [3.095, 4.58, 23.955], [1.963, 9.656, 18.224], [2.529, 9.789, 22.14], [2.638, 6.236, 22.177], [1.598, 8.558, 15.749], [0.37, 0.743, 20.115], [4.762, 6.636, 19.364], [4.961, 9.825, 21.619], [0.727, 1.078, 24.852], [8.92, 1.336, 20.04], [8.271, 9.395, 14.754], [6.281, 3.185, 17.601], [2.955, 7.881, 20.23], [1.766, 2.825, 24.003], [0.726, 8.072, 24.85], [7.732, 9.806, 20.46], [1.831, 9.828, 20.156], [2.943, 1.141, 20.255], [10.077, 3.08, 19.899], [2.567, 2.975, 22.063], [3.646, 8.965, 16.862], [9.04, 8.163, 12.928], [0.41, 7.233, 17.555], [8.34, 1.359, 14.321], [10.094, 7.083, 14.906], [5.732, 5.906, 16.278], [10.226, 9.706, 17.252], [1.036, 1.64, 17.726], [1.42, 1.749, 16.213], [8.798, 0.25, 12.286], [0.267, 8.489, 20.009], [4.395, 4.65, 19.938], [5.712, 7.218, 15.511], [1.608, 2.427, 11.194], [5.92, 6.108, 17.784], [5.598, 0.884, 19.172], [8.542, 3.041, 15.974], [2.148, 8.826, 10.26], [1.578, 5.724, 15.826], [1.565, 3.246, 15.912], [9.906, 4.691, 14.612], [0.274, 1.054, 15.476]]}, "structure_after_r2SCAN": {"cell_angstrom": [10.5, 10.5, 30.0], "elements": "O O Si O Si Si Si O O O O Si O O O O O O O Si O Si O Si O Si Si O O Si O Si O O O O O Si O O Si O Si Si O O Si O O O O Si Si O O O Si O Si O O O O O O O O Si O Si Si O O O O O Hf O O Hf Hf Hf O O Hf O O O O O Hf O O Hf Hf Hf Hf O O O O O Hf O Hf O O O Hf O O O O O O O Hf Hf Hf Hf Hf O Hf Hf O O O O O O Hf O O Hf O O O Hf O O Hf O O O La La O La O P La O P O O O O O O O O La O O La O", "tags": "1010111001001001011010101001001001000011101110100000010011100111011000101121211111112112222112121211112112212112222211111121211111112111122111111111111111111111111111", "positions_angstrom": [[3.446, 1.241, 9.949], [4.858, 1.587, 7.616], [5.035, 6.845, 9.532], [4.294, 5.002, 6.695], [4.349, 4.114, 12.93], [2.988, 2.031, 11.314], [0.384, 7.376, 15.907], [9.667, 4.363, 6.099], [8.791, 8.791, 8.243], [4.068, 3.196, 11.586], [9.619, 6.216, 7.762], [8.195, 3.984, 6.72], [4.067, 6.123, 10.578], [8.882, 0.385, 5.148], [7.023, 5.058, 6.364], [9.909, 3.81, 10.304], [2.601, 3.229, 5.883], [2.93, 0.981, 12.53], [4.168, 9.314, 10.993], [2.325, 1.642, 5.984], [4.03, 5.353, 16.032], [7.65, 1.052, 5.994], [2.103, 7.452, 11.831], [9.894, 7.629, 8.499], [2.921, 3.18, 18.15], [5.708, 5.776, 6.952], [1.197, 8.036, 6.223], [7.474, 4.746, 10.717], [0.794, 8.129, 7.82], [0.125, 5.529, 6.669], [8.132, 6.111, 12.906], [8.999, 10.402, 8.248], [2.305, 1.253, 7.587], [3.237, 5.297, 12.923], [0.942, 1.291, 5.241], [7.701, 0.554, 7.546], [5.988, 5.991, 8.539], [3.509, 1.893, 8.494], [6.694, 10.324, 10.619], [7.731, 2.226, 10.473], [2.744, 6.011, 11.556], [0.524, 9.231, 5.371], [5.733, 9.113, 11.184], [7.155, 4.09, 16.845], [0.354, 4.143, 12.811], [8.339, 3.732, 8.317], [0.69, 3.925, 11.271], [3.242, 3.494, 8.503], [4.696, 9.592, 7.06], [5.389, 7.23, 6.29], [7.774, 2.646, 5.941], [4.857, 0.524, 6.359], [4.173, 8.086, 6.968], [5.779, 4.829, 12.767], [3.883, 7.493, 8.461], [3.593, 0.827, 5.375], [8.358, 3.632, 9.938], [6.099, 7.822, 10.235], [7.341, 4.807, 12.351], [1.544, 5.079, 7.329], [6.196, 0.616, 5.46], [4.176, 3.137, 14.19], [6.297, 8.758, 12.701], [10.307, 7.749, 10.053], [0.556, 6.672, 5.602], [9.246, 0.326, 9.766], [1.678, 5.1, 10.743], [10.387, 0.167, 5.728], [2.803, 8.039, 6.107], [2.924, 4.26, 7.098], [8.055, 0.687, 10.838], [10.269, 0.291, 7.338], [4.591, 3.023, 21.397], [7.983, 1.455, 21.998], [5.594, 4.87, 22.984], [5.57, 10.133, 16.578], [1.319, 6.616, 23.961], [4.581, 6.757, 21.442], [5.798, 0.814, 14.055], [0.894, 6.969, 19.21], [4.75, 3.054, 19.129], [6.254, 10.18, 18.421], [8.052, 3.548, 13.084], [7.969, 8.294, 22.026], [9.004, 1.368, 23.739], [6.946, 3.186, 20.25], [8.024, 0.953, 18.183], [5.592, 1.369, 22.992], [7.79, 3.117, 24.086], [2.649, 8.368, 23.923], [6.482, 6.622, 22.366], [7.903, 8.785, 18.214], [9.59, 6.381, 19.981], [1.319, 10.113, 23.965], [3.528, 8.386, 22.144], [6.483, 3.119, 22.367], [1.139, 2.785, 19.365], [7.788, 6.612, 24.082], [1.106, 4.89, 18.775], [2.389, 1.236, 15.833], [3.866, 9.665, 14.61], [6.946, 6.592, 20.3], [9.006, 4.868, 23.726], [6.543, 5.286, 15.81], [2.336, 4.878, 17.057], [2.645, 1.366, 23.912], [-0.432, 3.11, 23.023], [4.9, 8.734, 18.856], [6.482, 10.12, 22.37], [7.965, 4.846, 21.998], [2.711, 6.774, 18.004], [7.788, 10.114, 24.092], [-0.433, 6.615, 23.026], [-0.434, 10.114, 23.034], [5.592, 8.37, 22.993], [0.279, 4.863, 24.799], [3.549, 4.865, 22.065], [3.548, 1.367, 22.063], [5.91, 9.354, 14.693], [8.284, 4.866, 19.894], [3.818, 1.156, 14.249], [8.012, 4.867, 17.962], [9.004, 8.368, 23.735], [8.367, 8.14, 20.003], [2.647, 4.87, 23.911], [1.565, 9.88, 18.169], [2.076, 10.069, 22.094], [2.18, 6.52, 22.14], [1.072, 8.798, 15.666], [-0.109, 0.96, 19.951], [4.303, 6.912, 19.341], [4.514, 10.112, 21.574], [0.279, 1.368, 24.808], [8.462, 1.599, 19.979], [7.941, 9.608, 14.843], [5.873, 3.399, 17.537], [2.525, 8.144, 20.193], [1.318, 3.115, 23.959], [0.278, 8.362, 24.806], [7.289, 10.09, 20.421], [1.394, 10.084, 20.086], [2.454, 1.423, 20.216], [9.642, 3.334, 19.863], [2.141, 3.241, 22.06], [3.208, 9.128, 16.75], [8.749, 8.318, 12.974], [-0.044, 7.471, 17.516], [8.024, 1.528, 14.246], [9.639, 7.194, 14.892], [5.327, 6.128, 16.284], [9.776, 9.972, 17.218], [0.634, 1.862, 17.613], [1.054, 1.972, 16.112], [8.661, 0.315, 12.281], [-0.169, 8.746, 19.944], [3.926, 4.921, 19.903], [5.324, 7.466, 15.56], [1.487, 2.518, 11.033], [5.471, 6.295, 17.797], [5.164, 1.168, 19.184], [8.137, 3.269, 15.889], [2.046, 8.907, 10.258], [1.182, 5.976, 15.789], [1.215, 3.472, 15.829], [9.668, 4.796, 14.524], [-0.1, 1.312, 15.36]]}, "run_times": ["melt and quench of 2 cells with the learned potential PET-MAD, 64 runs (166 atoms): 2,518 to 6,995 s each on 4 vCPUs (AMD EPYC, Intel Xeon).", "r²SCAN relaxation, 128 runs (166 atoms): 120 to 967 s each on 16 vCPUs (AMD EPYC, Intel Xeon).", "HSE06 single point, 4 runs (166 atoms): 465 to 1,938 s each on 16 vCPUs (AMD EPYC, Intel Xeon)."]}